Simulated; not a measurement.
{"molecule": "BF3(thf)", "what": "How trifluoro(tetrahydrofuran)boron ionises, takes up an electron and breaks into ions, in the gas", "formula": "C4H8BF3O", "ligands": {"thf": "tetrahydrofuran"}, "about": "Each species is calculated as one molecule in vacuum, in its lowest form found. Molecules are chosen to fill series, and some have never been made.", "series": ["The ions of MF3(thf), in the gas", "The ions of B(thf)X3, in the gas", "The ions of BF3L (L neutral), in the gas", "Ions by the loss of F from MF3(thf), in the gas", "Ions by the loss of X from B(thf)X3, in the gas", "Ions by the loss of F from BF3L (L neutral), in the gas", "Ions by the loss of thf from MF3(thf), in the gas", "Ions by the loss of thf from B(thf)X3, in the gas", "Ions by the loss of L from BF3L (L neutral), in the gas"], "method": {"program": "PySCF 2.15.1, with density fitting. Our own code converges most of its orbitals, by direct minimisation, moves the atoms, and does some of its sums in a faster order.", "structures": "Relaxed in ωB97X-D3(BJ) and def2-TZVP (def2-SVP on C and H past 12 atoms), with core potentials beyond Kr, and with diffuse s and p functions for an anion. Differences of its forces gave the harmonic vibrations. Hirshfeld's charges and spins rest on spherical, spin-restricted Hartree–Fock atoms in their ground configurations, with fractional fillings.", "search": "A neutral's shapes, conformers and spins were searched with the learned potential OrbMol-v2, and then with DFT. Each ion was relaxed in its likely spins, first in def2-SVP, from the neutral's structure, from forms that the potential proposed and, with up to 8 atoms, from stretched and bent ones. It's the lowest form that any start reached, even if its bonds changed. Other isomers weren't searched for, and may lie lower.", "energies": "Differences of single points on those structures, with all electrons and scalar relativity (X2C), in x2c-TZVPPall with diffuse s, p and d functions (on H, x2c-TZVPall with a diffuse s). Each electronic state is the lowest found in ωB97X-D3(BJ), and the other methods start from it. Open shells are unrestricted, and so is a singlet where that was found to lower it. The main method is ωB97M-V, whose VV10 term is added after convergence, and B2GP-PLYP is a double hybrid. Each species has the spin that is lowest in ωB97M-V, unless all three other functionals put another lower. PBE0, and r²SCAN more so, tend to spread a hole or an extra electron too widely, which makes such ions too stable. An anion counts only if it holds its electron, in ωB97M-V and at its own structure, since the energy of one that doesn't depends on the basis.", "CCSD(T)": "On BHandHLYP's determinant of the same state, in x2c-QZVPPall with diffuse s to f functions (on H, x2c-TZVPPall with diffuse s and p). The empty orbitals are cut to the natural ones with fillings over about 10⁻⁴, and MP2 adds the rest. The valence is correlated, with the outer core of groups 1 to 12 and the filled d shell of groups 13 and 14. It isn't extrapolated to a complete basis.", "shared_terms": "Every method's value includes the same spin–orbit shift, from two-component X2C with Boettger's screening, in a split-valence basis, with 30% exact and 70% non-collinear Slater exchange, whose spin part is scaled where a transition metal's spin would otherwise change. In tests that scaling itself lowered a state by up to 0.14 eV (2% of an ionisation energy), and which states had it isn't recorded. The shift can also miss much of a degenerate level's lowering, which matters most in small radicals of heavy metals. Adiabatic values and thresholds are for 0 K, with the same unscaled zero-point energies. Vertical ones have none. An affinity is positive where the anion lies below the neutral.", "neutrals_whose_search_was_refined_in_PBE0-D3(BJ)_in_dft": ["BF3(thf)", "BF3", "THF"]}, "checks_against_measurements": ["On 58 measured vertical ionisation energies of main-group molecules (all closed-shell, and mostly halides, hydrides and organics), ωB97M-V is off by a mean of 0.14 eV (1.3%), which passes the limit of 3% that was set beforehand, as do its trends. It had no case like this one, so this counts as unchecked.", "On 34 measured adiabatic ionisation energies of main-group molecules (mostly small hydrides, halides and alkyls, and none of Ga, In, Sn or Zn), ωB97M-V is off by a mean of 0.16 eV (1.6%), which passes the limit of 3% that was set beforehand, as do its trends. It had no case like this one, so this counts as unchecked.", "On 16 measured thresholds of dissociative ionisation (of halomethanes, three hydrides and three carbonyls), ωB97M-V is off by a mean of 0.25 eV (2.1%), which passes the limit of 3% that was set beforehand, as do its trends. It had no case like this one, so this counts as unchecked.", "Vertical affinities and the other thresholds have no check of their own."], "check_of_the_search": "120 of these molecules, of up to 25 atoms, were drawn at random and calculated again from other starts, with twice the search. Of 63 main-group ones, 59 kept their ionisation energies and adiabatic affinity within 0.05 eV (about 0.5% of an ionisation energy), and in 1 a value changed by over 0.2 eV or only one search found the ion. Of 57 with a transition metal, 54 kept their ionisation energies and adiabatic affinity within 0.05 eV (about 0.5% of an ionisation energy), and in none a value changed by over 0.2 eV or only one search found the ion.", "check_in_a_second_code": "Psi4 1.11 repeated ωB97M-V's single points for 56 small molecules drawn at random, from its own first guess and with no search for the electronic state. Of 99 adiabatic ionisation energies and affinities, 88 agree within 0.02 eV (about 0.2% of an ionisation energy, or 1% of an affinity), and 9 differ by over 0.1 eV. In 8 of those Psi4's total energies are the higher, as they would be if it stopped in a higher state. The median difference is 0.3 meV. ", "doubts": ["Some of these results are doubtful; see the notes after them."], "ionisation": {"vertical_ionisation_energy": {"eV": {"ωB97M-V": 11.58, "PBE0-D3(BJ)": 11.35, "r²SCAN-D4": 11.01, "B2GP-PLYP-D3(BJ)": 11.75, "CCSD(T)": 11.83}, "agreement": "They agree on its sign, and span 0.82 eV (7% of ωB97M-V's).", "of_which_eV": {"spin–orbit": 0.0}}, "adiabatic_ionisation_energy": {"the_ion_is": "loosely held pieces", "eV": {"ωB97M-V": 9.79, "PBE0-D3(BJ)": 9.57, "r²SCAN-D4": 9.49, "B2GP-PLYP-D3(BJ)": 9.86, "CCSD(T)": 9.96}, "agreement": "They agree on its sign, and span 0.47 eV (5% of ωB97M-V's).", "of_which_eV": {"zero-point": -0.15, "spin–orbit": 0.0}}, "the_ion's_relaxation_from_the_neutral's_structure_in_ωB97M-V_eV": -1.64, "the_orbital_that_is_emptied_in_ωB97M-V": {"percent_on": {"O 2p": 55, "H 1s": 21, "C 2p": 16, "F 2p": 6}, "rms_radius_Å": 1.6, "without_that_electron_it_is_a": "doublet"}, "notes": ["BF3(thf)⁺ has 1 stretched or broken B–O bond (3.80 Å). Without the long bond, its pieces are BF3 (Hirshfeld charge +0.05) and C4H8O (Hirshfeld charge +0.95).", "A spectrum is unlikely to show the adiabatic value, since that form is so unlike the neutral, and a barrier may lie between them."]}, "attachment": {"notes": ["At the neutral's structure, BF3(thf)⁻ isn't bound in these calculations, so no vertical affinity is given.", "No form of BF3(thf)⁻ was found that holds its electron and lies less than 1 eV above BF3(thf), in ωB97X-D3(BJ) and without zero-point energy.", "With its dipole of 6.5 D in ωB97M-V, the neutral probably does hold an electron at its own structure, in a diffuse orbital, by up to a few tenths of an eV."]}, "breaking": {"a_threshold_is": "The least energy that an electron has to bring, for two parts at rest in their lowest forms. An ion can appear later than that, since no barrier or rate of breaking is calculated, and attachment happens only at the molecule's resonances, which aren't calculated either. A negative threshold means that the step gives out energy. To break a bond into neutrals or an ion pair, an electron usually has to excite the molecule first, which can take several eV more than the energy given. Only the breaks that are listed were calculated, and another, such as one within a ligand or the loss of H2 or HX, may need less.", "breaks": [{"parts": [{"species": "BF2(thf)", "name": "difluoro(tetrahydrofuran)boron", "spins": {"BF2(thf)": "doublet", "BF2(thf)⁺": "singlet", "BF2(thf)⁻": "singlet"}, "in_ωB97M-V_eV": {"adiabatic ionisation energy": 4.45, "adiabatic electron affinity, to BF2(thf)⁻ (as loosely held pieces)": 1.04}, "notes": ["BF2(thf)⁻ has 1 stretched or broken B–O bond (4.94 Å). Without the long bond, its pieces are BF2 (Hirshfeld charge -0.83) and C4H8O (Hirshfeld charge -0.17).", "In the search's def2-SVP, the lowest form with the neutral's bonds is a triplet 3.4 eV higher, which may not be a minimum."]}, {"species": "F", "name": "fluorine atom", "spins": {"F": "doublet", "F⁺": "triplet", "F⁻": "singlet"}, "in_ωB97M-V_eV": {"adiabatic ionisation energy": 17.43, "adiabatic electron affinity": 3.34}}], "thresholds": [{"bond dissociation energy at 0 K": "BF3(thf) → BF2(thf) + F", "eV": {"ωB97M-V": 7.53, "PBE0-D3(BJ)": 7.22, "r²SCAN-D4": 7.25, "B2GP-PLYP-D3(BJ)": 7.4, "CCSD(T)": 7.49}, "agreement": "They agree on its sign, and span 0.31 eV (4% of ωB97M-V's).", "of_which_eV": {"zero-point": -0.12, "spin–orbit": 0.0}}, {"dissociative ionisation": "e⁻ + BF3(thf) → BF2(thf)⁺ + F + 2 e⁻", "eV": {"ωB97M-V": 11.97, "PBE0-D3(BJ)": 11.88, "r²SCAN-D4": 11.99, "B2GP-PLYP-D3(BJ)": 11.92, "CCSD(T)": 12.04}, "agreement": "They agree on its sign, and span 0.16 eV (1% of ωB97M-V's).", "of_which_eV": {"zero-point": -0.06, "spin–orbit": 0.0}, "dissociation_energy_of_BF3(thf)⁺_into_these_in_ωB97M-V_eV": 2.18}, {"dissociative ionisation": "e⁻ + BF3(thf) → BF2(thf) + F⁺ + 2 e⁻", "eV": {"ωB97M-V": 24.96, "PBE0-D3(BJ)": 24.65, "r²SCAN-D4": 24.77, "B2GP-PLYP-D3(BJ)": 24.77, "CCSD(T)": 24.81}, "agreement": "They agree on its sign, and span 0.31 eV (1% of ωB97M-V's).", "of_which_eV": {"zero-point": -0.12, "spin–orbit": 0.0}, "dissociation_energy_of_BF3(thf)⁺_into_these_in_ωB97M-V_eV": 15.17}, {"dissociative attachment": "e⁻ + BF3(thf) → BF2(thf)⁻ (as loosely held pieces) + F", "eV": {"ωB97M-V": 6.49, "PBE0-D3(BJ)": 6.49, "r²SCAN-D4": 6.64, "B2GP-PLYP-D3(BJ)": 6.61, "CCSD(T)": 6.55}, "agreement": "They agree on its sign, and span 0.15 eV (2% of ωB97M-V's).", "of_which_eV": {"zero-point": -0.23, "spin–orbit": 0.0}}, {"dissociative attachment": "e⁻ + BF3(thf) → BF2(thf) + F⁻", "eV": {"ωB97M-V": 4.19, "PBE0-D3(BJ)": 4.0, "r²SCAN-D4": 3.96, "B2GP-PLYP-D3(BJ)": 4.05, "CCSD(T)": 4.14}, "agreement": "They agree on its sign, and span 0.23 eV (5% of ωB97M-V's).", "of_which_eV": {"zero-point": -0.12, "spin–orbit": 0.0}}, {"ion pair": "e⁻ + BF3(thf) → BF2(thf)⁺ + F⁻ + e⁻", "eV": {"ωB97M-V": 8.64, "PBE0-D3(BJ)": 8.66, "r²SCAN-D4": 8.7, "B2GP-PLYP-D3(BJ)": 8.57, "CCSD(T)": 8.7}, "agreement": "They agree on its sign, and span 0.13 eV (2% of ωB97M-V's).", "of_which_eV": {"zero-point": -0.06, "spin–orbit": 0.0}}]}, {"parts": [{"species": "BF3", "name": "boron trifluoride", "spins": {"BF3": "singlet", "BF3⁺": "doublet", "BF3⁻": "doublet"}, "in_ωB97M-V_eV": {"adiabatic ionisation energy": 15.22, "adiabatic electron affinity": -0.58}}, {"species": "THF", "name": "tetrahydrofuran", "spins": {"THF": "singlet", "THF⁺": "doublet"}, "in_ωB97M-V_eV": {"adiabatic ionisation energy": 9.22}, "notes": ["No form of THF⁻ was found that holds its electron and lies less than 1 eV above THF, in ωB97X-D3(BJ) and without zero-point energy."]}], "thresholds": [{"bond dissociation energy at 0 K": "BF3(thf) → BF3 + THF", "eV": {"ωB97M-V": 0.73, "PBE0-D3(BJ)": 0.67, "r²SCAN-D4": 0.74, "B2GP-PLYP-D3(BJ)": 0.71, "CCSD(T)": 0.74}, "agreement": "They agree on its sign, and span 0.07 eV (10% of ωB97M-V's).", "of_which_eV": {"zero-point": -0.08, "spin–orbit": 0.0}}, {"dissociative ionisation": "e⁻ + BF3(thf) → BF3⁺ + THF + 2 e⁻", "eV": {"ωB97M-V": 15.95, "PBE0-D3(BJ)": 15.73, "r²SCAN-D4": 15.54, "B2GP-PLYP-D3(BJ)": 16.16, "CCSD(T)": 16.36}, "agreement": "They agree on its sign, and span 0.82 eV (5% of ωB97M-V's).", "of_which_eV": {"zero-point": -0.14, "spin–orbit": 0.0}, "dissociation_energy_of_BF3(thf)⁺_into_these_in_ωB97M-V_eV": 6.16}, {"dissociative ionisation": "e⁻ + BF3(thf) → BF3 + THF⁺ + 2 e⁻", "eV": {"ωB97M-V": 9.96, "PBE0-D3(BJ)": 9.72, "r²SCAN-D4": 9.66, "B2GP-PLYP-D3(BJ)": 10.03, "CCSD(T)": 10.14}, "agreement": "They agree on its sign, and span 0.48 eV (5% of ωB97M-V's).", "of_which_eV": {"zero-point": -0.18, "spin–orbit": 0.0}, "dissociation_energy_of_BF3(thf)⁺_into_these_in_ωB97M-V_eV": 0.17}, {"dissociative attachment": "e⁻ + BF3(thf) → BF3⁻ + THF", "eV": {"ωB97M-V": 1.32, "PBE0-D3(BJ)": 1.11, "r²SCAN-D4": 1.12, "B2GP-PLYP-D3(BJ)": 1.3, "CCSD(T)": 1.38}, "agreement": "They agree on its sign, and span 0.27 eV (20% of ωB97M-V's).", "of_which_eV": {"zero-point": -0.16, "spin–orbit": 0.0}}, {"ion pair": "e⁻ + BF3(thf) → BF3⁻ + THF⁺ + e⁻", "eV": {"ωB97M-V": 10.54, "PBE0-D3(BJ)": 10.17, "r²SCAN-D4": 10.04, "B2GP-PLYP-D3(BJ)": 10.63, "CCSD(T)": 10.78}, "agreement": "They agree on its sign, and span 0.74 eV (7% of ωB97M-V's).", "of_which_eV": {"zero-point": -0.25, "spin–orbit": 0.0}}]}], "notes": ["In ωB97M-V the lowest dissociative ionisation here is e⁻ + BF3(thf) → BF3 + THF⁺ + 2 e⁻, at 9.96 eV. It's the lowest in the other methods too.", "In ωB97M-V the lowest dissociative attachment here is e⁻ + BF3(thf) → BF3⁻ + THF, at 1.32 eV. It's the lowest in the other methods too."]}, "structures": [{"species": "BF3(thf)", "spin": "singlet", "in_ωB97X-D3(BJ)": {"parts": [{"part": "B", "count": 1, "Hirshfeld_charge_e": 0.25}, {"part": "F", "count": 1, "distances_Å": {"B–F": 1.376}, "Hirshfeld_charge_e": -0.22}, {"part": "F", "count": 2, "distances_Å": {"B–F": 1.364}, "Hirshfeld_charge_e": -0.21}, {"part": "thf", "count": 1, "distances_Å": {"B–O": 1.645}, "Hirshfeld_charge_e": 0.38}], "angles_degrees": {"F–B–F": [114, 116], "F–B–O": [103, 104]}, "zero_point_energy_eV": 3.629, "atoms_Å": "B 0.000 0.000 0.000; F -0.278 0.538 1.235; F 0.460 0.907 -0.909; F 0.669 -1.189 0.047; C -3.673 0.240 -0.044; C -3.606 -1.288 -0.120; C -2.122 -1.556 0.066; O -1.474 -0.424 -0.594; C -2.428 0.667 -0.806; H -4.589 0.658 -0.485; H -3.609 0.574 1.003; H -3.942 -1.644 -1.107; H -4.210 -1.789 0.650; H -1.745 -2.468 -0.413; H -1.822 -1.541 1.124; H -2.591 0.736 -1.891; H -1.964 1.592 -0.443"}}, {"species": "BF3(thf)⁺", "spin": "doublet", "⟨S²⟩_in_ωB97M-V": 0.75, "starts_relaxed": {"by the learned potential": 20, "by DFT": 3}, "in_ωB97X-D3(BJ)": {"parts": [{"part": "B", "count": 1, "Hirshfeld_charge_e": 0.45, "Hirshfeld_spin": 0.0}, {"part": "F", "count": 1, "distances_Å": {"B–F": 1.301}, "Hirshfeld_charge_e": -0.11, "Hirshfeld_spin": 0.0}, {"part": "F", "count": 2, "distances_Å": {"B–F": 1.325}, "Hirshfeld_charge_e": -0.14, "Hirshfeld_spin": 0.0}, {"part": "thf", "count": 1, "distances_Å": {"B–O": 3.797}, "Hirshfeld_charge_e": 0.95, "Hirshfeld_spin": 1.0}], "angles_degrees": {"F–B–F": [117, 121, 122], "F–B–O": [48, 72, 160]}, "zero_point_energy_eV": 3.478, "atoms_Å": "B 0.000 0.000 0.000; F 1.235 -0.320 -0.254; F -0.622 0.966 -0.659; F -0.699 -0.634 0.938; C -4.737 0.219 0.413; C -4.165 -0.993 1.164; C -3.487 -0.347 2.360; O -3.110 0.967 1.951; C -3.703 1.295 0.703; H -4.855 0.046 -0.665; H -5.715 0.524 0.819; H -3.416 -1.529 0.560; H -4.935 -1.713 1.472; H -2.582 -0.809 2.792; H -4.171 -0.145 3.220; H -2.823 1.281 0.010; H -4.008 2.356 0.767"}}], "notes_on_the_results": {"doubts": ["ωB97M-V is 0.41 eV from CCSD(T) for e⁻ + BF3(thf) → BF3⁺ + THF + 2 e⁻, so the main value is unsure."]}, "run_times": ["ωB97X-D3(BJ) relaxations of a neutral species, with its vibrations, and its single points in four functionals and with spin–orbit coupling, and its ions at that structure, its Hartree–Fock orbitals and its dipole in small fields, in PySCF, 2 runs (16 to 17 atoms): 763 to 927 s each on 8 vCPUs (AMD EPYC).", "CCSD(T) in a quadruple-zeta basis, in PySCF, 8 runs (16 to 17 atoms): 314 to 7,549 s each on 32 vCPUs (AMD EPYC, Intel Xeon).", "search over the ions' shapes, conformers and spins, with the learned potential OrbMol-v2, 4 runs (4 to 17 atoms): 15 to 86 s each on 4 vCPUs (AMD EPYC).", "ωB97X-D3(BJ) relaxations of a cation, with its vibrations, and its single points in four functionals and with spin–orbit coupling, in PySCF, 2 runs (16 to 17 atoms): 339 to 1,608 s each on 8 vCPUs (AMD EPYC, Intel Xeon).", "ωB97X-D3(BJ) relaxations of an anion, in PySCF (17 atoms): 518 s on 8 vCPUs (AMD EPYC).", "search over shapes, conformers and spins, with the learned potential OrbMol-v2 (16 atoms): 53 s on 4 vCPUs (AMD EPYC).", "ωB97X-D3(BJ) relaxations of an anion, with its vibrations, and its single points in four functionals and with spin–orbit coupling, in PySCF (16 atoms): 918 s on 8 vCPUs (Intel Xeon).", "ωB97X-D3(BJ) relaxations of a neutral species, with its vibrations, and its single points in four functionals and with spin–orbit coupling, and its ions at that structure, its Hartree–Fock orbitals and its dipole in small fields, in PySCF, 3 runs (1 to 13 atoms): 14 to 278 s each on 4 vCPUs (AMD EPYC).", "CCSD(T) in a quadruple-zeta basis, in PySCF, 3 runs (1 atoms): 7 to 8 s each on 4 vCPUs (AMD EPYC).", "ωB97X-D3(BJ) relaxations of a cation, with its vibrations, and its single points in four functionals and with spin–orbit coupling, in PySCF, 3 runs (1 to 13 atoms): 10 to 252 s each on 4 vCPUs (AMD EPYC).", "ωB97X-D3(BJ) relaxations of an anion, with its vibrations, and its single points in four functionals and with spin–orbit coupling, in PySCF, 2 runs (1 to 4 atoms): 13 to 126 s each on 4 vCPUs (AMD EPYC).", "CCSD(T) in a quadruple-zeta basis, in PySCF, 6 runs (4 to 13 atoms): 56 to 518 s each on 8 vCPUs (AMD EPYC, Intel Xeon).", "ωB97X-D3(BJ) relaxations of an anion, in PySCF (13 atoms): 40 s on 4 vCPUs (Intel Xeon)."]}